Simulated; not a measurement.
{"formula": "CaAl2Si2O8", "space_group": "P-1", "property": "point defect", "of": {"defect": "Li on Ca's site", "site": ["Ca", "2i", 0.1892, 0.0816, 0.0767]}, "method": {"name": "HSE06 supercell at one k-point, with the atoms held where r²SCAN left them after a search in PBEsol, and corrected for its size", "program": "VASP 6.6.1, with our DFT code for the band gap and the permittivities, and pydefect 0.10.1 for the correction", "known_error": "Only two deep acceptors' levels were checked, which were 0.06 and 0.13 eV deeper than measured; it binds localised holes less deeply than our study in r²SCAN, by up to 2 eV in the widest gaps."}, "notes": ["Charges from +1 to −1 were calculated, in a supercell of 104 atoms whose images lie 11.4 Å apart. There, at one mean-value k-point, away from Γ, VASP relaxed twelve defect structures with PBEsol, and then, with r²SCAN, the best at each charge that the defect held. A relaxation stops, often at its first step in the second functional, once it is predicted to gain under 4 meV more in the first or 8 meV in the second, and that gain is counted. One that runs out of steps may have up to 50 meV left. The size correction (after Kumagai and Oba) uses a static permittivity of 5.5 to 10.2 by axis. Of two sites it is on the one that is lowest at a charge of −1, by 0.08 eV in PBEsol. Its other charges were started only there, and on another site its levels may differ.", "Only the nearest neighbours are listed, so longer bonds may be left out.", "The remaining notes are on the crystal's structure and ground state.", "The gap in r²SCAN is typically 20 to 30% too narrow, by our tests."], "caution": "Some of these results are doubtful; see the notes after them.", "values": {"host_band_gap_eV": 6.72, "stable_charges": [0, -1], "further_charges_may_be_stable": true, "transition_levels": [{"charges": "0/-1", "above_valence_band_eV": 0.77, "below_conduction_band_eV": 5.95}]}, "structure": {"cell": {"a": 8.149, "b": 8.765, "c": 9.474, "alpha": 89.68, "beta": 82.3, "gamma": 84.89}, "sites": [["Ca", "2i", 0.1892, 0.0816, 0.0767], ["Ca", "2i", 0.2677, 0.4224, 0.5], ["Al", "2i", 0.0238, 0.7778, 0.555], ["Al", "2i", 0.1114, 0.7278, 0.0475], ["Al", "2i", 0.3802, 0.4324, 0.8101], ["Al", "2i", 0.4997, 0.0598, 0.3112], ["Si", "2i", 0.0016, 0.4458, 0.2061], ["Si", "2i", 0.1064, 0.07, 0.706], ["Si", "2i", 0.4044, 0.7607, 0.4459], ["Si", "2i", 0.4762, 0.7462, 0.9544], ["O", "2i", 0.0066, 0.0651, 0.331], ["O", "2i", 0.0088, 0.7002, 0.8982], ["O", "2i", 0.026, 0.12, 0.8703], ["O", "2i", 0.0664, 0.3778, 0.3531], ["O", "2i", 0.089, 0.2071, 0.5901], ["O", "2i", 0.1337, 0.5592, 0.1377], ["O", "2i", 0.1828, 0.4658, 0.7539], ["O", "2i", 0.2282, 0.6983, 0.5108], ["O", "2i", 0.2924, 0.8255, 0.0217], ["O", "2i", 0.295, 0.0102, 0.7122], ["O", "2i", 0.3725, 0.9148, 0.3596], ["O", "2i", 0.3955, 0.2802, 0.9289], ["O", "2i", 0.4329, 0.1314, 0.1536], ["O", "2i", 0.4455, 0.5958, 0.8723], ["O", "2i", 0.4748, 0.2154, 0.4325], ["O", "2i", 0.4974, 0.3887, 0.6414]], "relaxed_in": "r²SCAN", "starting_structure": "a calculated one from the Materials Project"}, "ground_state": {"method": "r²SCAN", "program": "our DFT code", "energy_above_hull_meV_per_atom": 4, "magnetic_order": "none"}, "notes_on_the_results": {"notes": ["VASP then ran HSE06 on two of the defect's structures and on the perfect cell, with the atoms held. Those are the states that were stable in r²SCAN or might become so, and the hybrid hasn't tested any other charge. The valence-band top is the perfect cell's highest level, moved by r²SCAN's step from its k-point to the true top, and the gap of 6.7 eV is HSE06's by our DFT code.", "As the Fermi level rises through the gap, the defect's charge goes from 0 to −1. (0/−1) lies 0.77 eV above the valence-band top and 5.95 eV below the conduction-band bottom. No positive state was found to be stable in the gap (but no starting structure put a second hole into the first one's distortion).", "Counting from the valence-band top, the study from r²SCAN's energies, in the same gap, has (0/−1) at 1.85 eV. That study's energy at a charge of 0 isn't plain r²SCAN's, whose self-interaction tends to spread a carrier. The trapped hole's energy is taken from its orbital, as calculated in the same structure without that carrier.", "At a charge of −1, it has 4 O at 1.99 to 2.62 Å, where Ca had 7 O at 2.28 to 2.77 Å (of which 3 O are now 2.84 to 3.43 Å away), and lies 0.8 Å off the site. At a charge of 0, with one unpaired electron and 90% of the atoms' spin on two O, it has 4 O at 2.02 to 2.79 Å, where Ca had 7 O at 2.28 to 2.77 Å (of which 3 O are now 3.17 to 3.35 Å away), and lies 0.8 Å off the site.", "With self-interaction taken out, the study in r²SCAN traps a hole 1.85 eV from the valence-band top, at a charge of 0. Methods can differ by half an eV or more on such a carrier, even on one structure.", "HSE06 often makes so wide a gap too narrow, by a few tenths of an eV or, in the widest, by over 2 eV, so levels may lie further from one edge or both than is given, and one just inside the true gap may be missed.", "Another form of this crystal is 4 meV per atom lower, so this one may be unstable to a distortion that this supercell can't hold."]}, "run_times": {"this_property": ["Our DFT code, r²SCAN single point (52 atoms, 16 k-points): 9 s on 16 vCPUs (AMD EPYC).", "Our DFT code, HSE06 single point (52 atoms, 12 k-points): 2.5 min on 32 vCPUs (AMD EPYC).", "Our DFT code, r²SCAN single point with band energies (52 atoms, 36 k-points, bands at 4 k-points): 17 s on 16 vCPUs (AMD EPYC).", "Our DFT code, r²SCAN DFPT Γ-point phonons, permittivity and Born charges with their ground state (52 atoms, 16 k-points, further k-points of its own for the field's response): 9 s on one H100 GPU.", "pydefect, finite-size charge corrections, 28 runs: 2 to 4 s each on 4 vCPUs, summing to 81 s.", "Its runs, timed or not, include those on the perfect crystal, and the semilocal search for the defect's structures."]}}